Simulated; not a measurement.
{"formula": "SrTeO4", "space_group": "Pbcn", "property": "electric field gradients and quadrupole couplings", "method": {"name": "r²SCAN", "program": "dft", "known_error": "In our tests on 74 crystals, 83 quadrupole couplings of various elements lay typically 10% from the measured ones, and within 25% four times in five, though small ones can be far off."}, "notes": ["The gradients are for atoms at rest. Vzz is the tensor's principal value of largest size. A coupling is the size of eQVzz/h, for the isotope's tabulated quadrupole moment Q (Stone, IAEA, INDC(NDS)-0833, 2021). A site's number counts its element's sites in the structure's order.", "Spin–orbit coupling is left out, which can move the gradients at and beside Te. In our tests it moved some heavy elements' by next to nothing, and Bi's in Bi₂Se₃ by over half.", "The remaining notes are on the crystal's structure and ground state.", "The gap in r²SCAN is typically 20 to 30% too narrow, by our tests."], "caution": "Some of these results are doubtful; see the notes after them.", "values": {"sites": {"Sr": {"Vzz_1e21_V_per_m2": 5.84, "asymmetry": 0.95, "isotope": "87Sr", "quadrupole_coupling_size_MHz": 43.1, "highest_NQR_line_MHz": 6.62}, "Te": {"Vzz_1e21_V_per_m2": 10.4, "asymmetry": 0.61}, "O1": {"Vzz_1e21_V_per_m2": -10.6, "asymmetry": 0.94, "Vzz_axis": "at 89° to its shortest bond (to Te)", "isotope": "17O", "quadrupole_coupling_size_MHz": 6.53, "highest_NQR_line_MHz": 1.75}, "O2": {"Vzz_1e21_V_per_m2": 13.3, "asymmetry": 0.13, "Vzz_axis": "towards a neighbouring Te", "isotope": "17O", "quadrupole_coupling_size_MHz": 8.25, "highest_NQR_line_MHz": 2.47}}}, "structure": {"cell": {"a": 5.6, "b": 13.15, "c": 5.03}, "sites": [["Sr", "4c", 0, 0.1664, 0.25], ["Te", "4c", 0, 0.4302, 0.25], ["O", "8d", 0.1874, 0.4577, 0.5724], ["O", "8d", 0.2143, 0.3333, 0.1314]], "relaxed_in": "r²SCAN", "starting_structure": "a measured one from the Crystallography Open Database"}, "ground_state": {"method": "r²SCAN", "program": "dft", "energy_above_hull_meV_per_atom": 0, "magnetic_order": "none"}, "notes_on_the_results": {"notes": ["By Löwdin's projections, O1's p orbital along the axis of Vzz holds 1.86 electrons, and the two across it 1.58 each on average; O2's p orbital along the axis of Vzz holds 1.45 electrons, and the two across it 1.80 each on average. These counts move charge from anions to cations, so they compare only between sites with like neighbours, and to about 0.03 electron. In our tests such counts followed large changes of a gradient, but not always those of about 10%.", "Where the asymmetry is near 1, Vzz's sign and axis say little."]}, "run_times": {"this_property": ["r²SCAN single point with electric field gradients (24 atoms, 100 k-points): 20 s on 4 vCPUs (AMD EPYC).", "r²SCAN single point (24 atoms, 100 k-points): 27 s on 4 vCPUs (AMD EPYC).", "Together these used 3.1 vCPU-minutes."]}}